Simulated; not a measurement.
{"material": "Au(001) on ZnWO₄(010) (wolframite structure)", "family": "metal films on oxides and halides", "design": {"metal": "Au(001)", "substrate": "ZnWO4(010)"}, "interface": "Au(001) on ZnWO₄(010) (wolframite structure)", "metal_structure": "fcc", "model": "A clean film on a clean face, at 0 K. It is strained to a common cell with at least six of its atoms to a layer, and never to a smaller one or a multiple of that, even where the two lattices match, so it usually meets the face at many different sites. The work of adhesion is the work to part them, or twice the metal's surface energy if that is less. The contact angle follows from it by the Young–Dupré equation.", "method": "r²SCAN+rVV10 with PAW at 450 eV, in the DFT code. The learned potential PET-MAD searched for the face's reconstruction and the film's placing, and DFT relaxed the lowest that it found, with the ceramic's lower half held and the film's outer layers rigid. There is no dipole correction. Each material's crystal and surface energy, and an insulator's band edges, were calculated once beforehand, and aren't among this design's timed runs.", "check_against_measurements": {"summary": "The work of adhesion was compared with published wetting, mostly read at second hand (Harding 1970, Ogino 1973, Li 1992, Gladkikh 2015, and others). Nearly all is of liquid drops, whose works were divided by 0.78, the median ratio of the liquids' measured tensions to the calculated surface energies. On 46 pairs, changes were 0.73 J/m² off, against 0.84 for predicting none, but changes of substrate alone were no better than predicting none, and Fe, Co and Ni on silica came out about 1 J/m² too low. So the least change is supported only for a change of metal. A single contact angle, fitted to all pairs, does better, at 0.60. Pairs that reacted in the laboratory were left out, though some are allowed here, such as Ti on MgO. The angle was not scored, and the height and the barrier are unchecked. Three pairs that were found later, on Y₂O₃ and BaTiO₃, were missed by 0.4 to 0.6 J/m², and leave those figures nearly as they are. Only 16 of the listed crystals were compared, so the rest are unchecked, as are films of Sb, Bi and compounds.", "properties": {"work of adhesion": {"bar": "missed, with an error in a change of 0.73 J/m² where at most 0.45 was allowed, and 73% of signs right where 80% were needed", "least_change_taken_as_resolved": "0.8 J/m²"}}, "failed": {"a work of adhesion's change between two substrates": "an error in a change of 0.68 J/m², against a bar of 0.45 and 0.60 for predicting no change"}}, "warnings": ["There is no Hubbard U, and no spin unless the metal is a magnet, so electrons that pass to the oxide's cations are poorly described."], "work_of_adhesion_J_per_m2": 0.66, "work_to_part_J_per_m2": 0.66, "work_to_part_before_sides_relax_J_per_m2": 0.76, "work_to_part_by_PET_MAD_J_per_m2": 0.19, "given_back_as_sides_relax_J_per_m2": {"film": 0.01, "ceramic": 0.09}, "contact_angle_degrees": 122, "metal_surface_energy_J_per_m2": 1.39, "ceramic_surface_energy_mean_of_both_faces_J_per_m2": 0.68, "first_layer_above_highest_ceramic_atom_angstrom": 2.37, "first_layer_to_nearest_ceramic_atom": {"Au–O": {"least_angstrom": 2.5, "mean_angstrom": 2.82, "film_atoms": 13, "film_atoms_near_the_least": 7, "near_means_within_angstrom": 0.35}, "Au–Zn": {"least_angstrom": 2.73, "mean_angstrom": 3.34, "film_atoms": 13, "film_atoms_near_the_least": 4, "near_means_within_angstrom": 0.35}, "Au–W": {"least_angstrom": 3.6, "mean_angstrom": 4.0, "film_atoms": 13, "film_atoms_near_the_least": 6, "near_means_within_angstrom": 0.35}}, "in_the_top_angstrom_of_a_cell_of_the_bare_face": "2 O and 1 Zn", "area_angstrom2": 114.1, "film_principal_strains": [0.0487, -0.0042], "angle_as_laid_between_film_shortest_in_plane_bond_and_face_shortest_repeat_degrees": 30.9, "k_mesh": [3, 3, 1], "electron_barrier_with_HSE06_edges_eV": 1.12, "ceramic_HSE06_gap_on_its_mesh_eV": 4.42, "barrier_range_over_the_middle_atoms_eV": 0.09, "barrier_definition": "The bulk's HSE06 conduction edge, lined up on the electrostatic potential at the slab's middle atoms, less the slab's r²SCAN+rVV10 Fermi level. The range is the span of those atoms' line-ups. That span is between single sites of a thin, relaxed slab, and isn't the mean's error. In 173 test designs the innermost atoms alone moved the mean by at most about 0.25 eV.", "bulk_HSE06_and_r2SCAN_edges_seconds_on_16_CPUs": 89, "crystals": ["ZnWO₄ is indexed in P2/c, with a = 4.657 Å, b = 5.696 Å, c = 4.901 Å, β = 90.5°, as DFT relaxed it. It started from the Crystallography Open Database's entry 1520641, which PET-MAD relaxed first."], "structure_relaxed_by_PET_MAD": {"cell_angstrom": [[-4.825, -9.314, 0.0], [9.841, -4.657, 0.0], [0.0, 0.0, 29.573]], "elements": ["O", "O", "O", "O", "O", "O", "O", "O", "O", "O", "Zn", "Zn", "Zn", "Zn", "Zn", "W", "W", "W", "W", "W", "O", "O", "O", "O", "O", "O", "O", "O", "O", "O", "O", "O", "O", "O", "O", "O", "O", "O", "O", "O", "W", "W", "W", "W", "W", "Zn", "Zn", "Zn", "Zn", "Zn", "O", "O", "O", "O", "O", "O", "O", "O", "O", "O", "O", "O", "O", "O", "O", "O", "O", "O", "O", "O", "Zn", "Zn", "Zn", "Zn", "Zn", "W", "W", "W", "W", "W", "O", "O", "O", "O", "O", "O", "O", "O", "O", "O", "O", "O", "O", "O", "O", "O", "O", "O", "O", "O", "W", "W", "W", "W", "W", "Zn", "Zn", "Zn", "Zn", "Zn", "O", "O", "O", "O", "O", "O", "O", "O", "O", "O", "Au", "Au", "Au", "Au", "Au", "Au", "Au", "Au", "Au", "Au", "Au", "Au", "Au", "Au", "Au", "Au", "Au", "Au", "Au", "Au", "Au", "Au", "Au", "Au", "Au", "Au", "Au", "Au", "Au", "Au", "Au", "Au", "Au", "Au", "Au", "Au", "Au", "Au", "Au", "Au", "Au", "Au", "Au", "Au", "Au", "Au", "Au", "Au", "Au", "Au", "Au", "Au"], "positions_angstrom": [[2.861, -8.113, 5.503], [-2.04, -8.113, 5.503], [2.823, -3.456, 5.503], [7.762, -8.113, 5.503], [2.899, -12.769, 5.503], [4.622, -5.847, 5.5], [-0.279, -5.847, 5.5], [-0.241, -10.504, 5.5], [-0.317, -1.19, 5.5], [4.66, -10.504, 5.5], [1.31, -9.308, 6.032], [-3.591, -9.308, 6.032], [1.272, -4.651, 6.032], [6.212, -9.308, 6.032], [6.174, -4.651, 6.032], [3.741, -6.977, 6.558], [-1.161, -6.977, 6.558], [3.703, -2.32, 6.558], [-1.199, -2.32, 6.558], [3.779, -11.633, 6.558], [0.347, -8.014, 7.081], [5.286, -12.67, 7.081], [0.309, -3.357, 7.081], [5.248, -8.014, 7.081], [5.21, -3.357, 7.081], [2.23, -5.949, 7.081], [-2.671, -5.949, 7.081], [2.192, -1.292, 7.081], [7.131, -5.949, 7.081], [2.268, -10.606, 7.081], [4.653, -5.97, 8.253], [-0.248, -5.97, 8.253], [-0.21, -10.627, 8.253], [-0.286, -1.313, 8.253], [4.691, -10.627, 8.253], [2.818, -7.998, 8.256], [-2.083, -7.998, 8.256], [2.78, -3.341, 8.256], [7.719, -7.998, 8.256], [2.856, -12.655, 8.256], [1.285, -6.988, 8.725], [-3.616, -6.988, 8.725], [1.247, -2.331, 8.725], [6.186, -6.988, 8.725], [1.323, -11.645, 8.725], [3.715, -4.659, 9.477], [-1.186, -4.659, 9.477], [-1.148, -9.316, 9.477], [8.616, -4.659, 9.477], [3.753, -9.316, 9.477], [2.024, -5.79, 9.826], [-2.878, -5.79, 9.826], [1.986, -1.134, 9.826], [6.925, -5.79, 9.826], [2.062, -10.447, 9.826], [0.541, -8.18, 9.826], [5.481, -12.837, 9.826], [0.503, -3.523, 9.826], [5.442, -8.18, 9.826], [5.404, -3.523, 9.826], [2.996, -8.19, 11.252], [-1.91, -8.186, 11.229], [2.945, -3.541, 11.242], [7.903, -8.171, 11.225], [3.044, -12.831, 11.233], [4.46, -5.798, 11.239], [-0.43, -5.789, 11.229], [-0.403, -10.461, 11.223], [-0.459, -1.121, 11.24], [4.511, -10.436, 11.251], [1.301, -9.327, 11.521], [-3.596, -9.312, 11.542], [1.262, -4.67, 11.542], [6.206, -9.307, 11.526], [6.166, -4.66, 11.514], [3.735, -6.991, 12.344], [-1.167, -6.99, 12.325], [3.699, -2.343, 12.328], [8.63, -6.976, 12.328], [3.77, -11.641, 12.339], [0.37, -8.017, 12.781], [5.319, -12.633, 12.807], [0.331, -3.34, 12.804], [5.288, -7.985, 12.795], [5.239, -3.353, 12.772], [2.183, -6.0, 12.811], [-2.707, -5.959, 12.787], [2.154, -1.325, 12.807], [7.091, -5.96, 12.777], [2.217, -10.641, 12.788], [4.636, -5.952, 14.018], [-0.235, -5.976, 13.974], [-0.215, -10.633, 13.975], [-0.268, -1.28, 14.002], [4.691, -10.58, 14.041], [2.818, -8.051, 14.042], [-2.103, -8.005, 13.975], [2.756, -3.386, 14.01], [7.714, -7.998, 13.974], [2.868, -12.674, 14.003], [1.282, -7.034, 14.455], [-3.616, -6.939, 14.454], [1.244, -2.333, 14.449], [6.18, -6.965, 14.449], [1.325, -11.652, 14.441], [3.691, -4.673, 15.188], [-1.17, -4.655, 15.033], [-1.17, -9.324, 15.045], [8.641, -4.64, 15.155], [3.755, -9.314, 15.29], [2.076, -5.864, 15.572], [-2.727, -5.816, 15.538], [2.111, -1.2, 15.561], [7.038, -5.823, 15.529], [2.134, -10.508, 15.55], [0.396, -8.165, 15.529], [5.422, -12.772, 15.564], [0.368, -3.46, 15.556], [5.379, -8.12, 15.555], [5.309, -3.49, 15.519], [-1.909, -17.424, 17.956], [1.848, -12.011, 18.05], [4.403, -10.502, 17.949], [0.616, -15.913, 18.042], [3.381, -14.446, 17.94], [5.965, -13.055, 18.0], [8.579, -11.648, 18.027], [2.2, -18.447, 18.006], [4.762, -16.998, 17.979], [7.555, -15.611, 17.984], [0.273, -9.494, 18.002], [6.349, -19.535, 18.001], [-0.9, -13.493, 17.946], [0.817, -7.522, 19.99], [-0.293, -11.48, 19.967], [2.333, -10.025, 20.006], [-1.418, -15.408, 19.998], [1.242, -13.97, 19.986], [3.892, -12.528, 19.988], [6.487, -11.105, 19.992], [0.149, -17.91, 20.008], [2.77, -16.457, 19.96], [5.404, -15.051, 19.966], [8.006, -13.625, 19.987], [4.307, -18.973, 19.987], [6.91, -17.539, 19.972], [-1.94, -17.371, 22.023], [1.787, -11.998, 22.023], [4.414, -10.565, 22.023], [0.688, -15.938, 22.023], [3.315, -14.506, 22.023], [5.943, -13.073, 22.023], [8.57, -11.64, 22.023], [2.216, -18.446, 22.023], [4.844, -17.013, 22.023], [7.471, -15.58, 22.023], [0.258, -9.49, 22.023], [6.372, -19.521, 22.023], [-0.841, -13.431, 22.023], [0.808, -7.52, 24.073], [-0.291, -11.461, 24.073], [2.336, -10.028, 24.073], [-1.39, -15.401, 24.073], [1.237, -13.968, 24.073], [3.865, -12.535, 24.073], [6.492, -11.102, 24.073], [0.138, -17.909, 24.073], [2.766, -16.476, 24.073], [5.393, -15.043, 24.073], [8.021, -13.61, 24.073], [4.294, -18.983, 24.073], [6.922, -17.55, 24.073]]}, "structure_relaxed_by_DFT": {"cell_angstrom": [[-4.825, -9.314, 0.0], [9.841, -4.657, 0.0], [0.0, 0.0, 29.573]], "elements": ["O", "O", "O", "O", "O", "O", "O", "O", "O", "O", "Zn", "Zn", "Zn", "Zn", "Zn", "W", "W", "W", "W", "W", "O", "O", "O", "O", "O", "O", "O", "O", "O", "O", "O", "O", "O", "O", "O", "O", "O", "O", "O", "O", "W", "W", "W", "W", "W", "Zn", "Zn", "Zn", "Zn", "Zn", "O", "O", "O", "O", "O", "O", "O", "O", "O", "O", "O", "O", "O", "O", "O", "O", "O", "O", "O", "O", "Zn", "Zn", "Zn", "Zn", "Zn", "W", "W", "W", "W", "W", "O", "O", "O", "O", "O", "O", "O", "O", "O", "O", "O", "O", "O", "O", "O", "O", "O", "O", "O", "O", "W", "W", "W", "W", "W", "Zn", "Zn", "Zn", "Zn", "Zn", "O", "O", "O", "O", "O", "O", "O", "O", "O", "O", "Au", "Au", "Au", "Au", "Au", "Au", "Au", "Au", "Au", "Au", "Au", "Au", "Au", "Au", "Au", "Au", "Au", "Au", "Au", "Au", "Au", "Au", "Au", "Au", "Au", "Au", "Au", "Au", "Au", "Au", "Au", "Au", "Au", "Au", "Au", "Au", "Au", "Au", "Au", "Au", "Au", "Au", "Au", "Au", "Au", "Au", "Au", "Au", "Au", "Au", "Au", "Au"], "positions_angstrom": [[2.861, -8.113, 5.503], [-2.04, -8.113, 5.503], [2.823, -3.456, 5.503], [7.762, -8.113, 5.503], [2.899, -12.769, 5.503], [4.622, -5.847, 5.5], [-0.279, -5.847, 5.5], [-0.241, -10.504, 5.5], [-0.317, -1.19, 5.5], [4.66, -10.504, 5.5], [1.31, -9.308, 6.032], [-3.591, -9.308, 6.032], [1.272, -4.651, 6.032], [6.212, -9.308, 6.032], [6.174, -4.651, 6.032], [3.741, -6.977, 6.558], [-1.161, -6.977, 6.558], [3.703, -2.32, 6.558], [-1.199, -2.32, 6.558], [3.779, -11.633, 6.558], [0.347, -8.014, 7.081], [5.286, -12.67, 7.081], [0.309, -3.357, 7.081], [5.248, -8.014, 7.081], [5.21, -3.357, 7.081], [2.23, -5.949, 7.081], [-2.671, -5.949, 7.081], [2.192, -1.292, 7.081], [7.131, -5.949, 7.081], [2.268, -10.606, 7.081], [4.653, -5.97, 8.253], [-0.248, -5.97, 8.253], [-0.21, -10.627, 8.253], [-0.286, -1.313, 8.253], [4.691, -10.627, 8.253], [2.818, -7.998, 8.256], [-2.083, -7.998, 8.256], [2.78, -3.341, 8.256], [7.719, -7.998, 8.256], [2.856, -12.655, 8.256], [1.285, -6.988, 8.725], [-3.616, -6.988, 8.725], [1.247, -2.331, 8.725], [6.186, -6.988, 8.725], [1.323, -11.645, 8.725], [3.715, -4.659, 9.477], [-1.186, -4.659, 9.477], [-1.148, -9.316, 9.477], [8.616, -4.659, 9.477], [3.753, -9.316, 9.477], [2.024, -5.79, 9.826], [-2.878, -5.79, 9.826], [1.986, -1.134, 9.826], [6.925, -5.79, 9.826], [2.062, -10.447, 9.826], [0.541, -8.18, 9.826], [5.481, -12.837, 9.826], [0.503, -3.523, 9.826], [5.442, -8.18, 9.826], [5.404, -3.523, 9.826], [2.991, -8.184, 11.226], [-1.913, -8.18, 11.209], [2.943, -3.534, 11.222], [7.9, -8.167, 11.208], [3.041, -12.828, 11.218], [4.464, -5.8, 11.22], [-0.427, -5.795, 11.208], [-0.398, -10.463, 11.207], [-0.455, -1.126, 11.219], [4.516, -10.443, 11.226], [1.299, -9.324, 11.543], [-3.598, -9.309, 11.564], [1.259, -4.665, 11.562], [6.206, -9.305, 11.546], [6.165, -4.657, 11.536], [3.73, -6.99, 12.332], [-1.168, -6.988, 12.317], [3.698, -2.341, 12.322], [8.63, -6.973, 12.321], [3.773, -11.637, 12.33], [0.368, -8.012, 12.762], [5.323, -12.635, 12.785], [0.333, -3.335, 12.782], [5.282, -7.987, 12.773], [5.239, -3.351, 12.758], [2.18, -5.993, 12.784], [-2.706, -5.962, 12.766], [2.152, -1.326, 12.782], [7.091, -5.962, 12.757], [2.223, -10.638, 12.768], [4.629, -5.952, 13.991], [-0.241, -5.962, 13.954], [-0.221, -10.628, 13.957], [-0.279, -1.28, 13.981], [4.69, -10.582, 14.0], [2.818, -8.041, 13.999], [-2.096, -8.011, 13.958], [2.767, -3.382, 13.987], [7.718, -8.002, 13.956], [2.876, -12.67, 13.986], [1.282, -7.02, 14.434], [-3.618, -6.949, 14.434], [1.244, -2.333, 14.43], [6.175, -6.974, 14.431], [1.326, -11.652, 14.429], [3.697, -4.67, 15.202], [-1.176, -4.648, 15.068], [-1.161, -9.323, 15.081], [8.635, -4.644, 15.18], [3.75, -9.31, 15.287], [2.075, -5.866, 15.547], [-2.738, -5.823, 15.508], [2.091, -1.188, 15.528], [7.014, -5.827, 15.5], [2.11, -10.496, 15.527], [0.405, -8.15, 15.501], [5.42, -12.763, 15.541], [0.388, -3.468, 15.53], [5.39, -8.12, 15.541], [5.326, -3.485, 15.509], [-1.94, -17.444, 17.877], [1.908, -12.016, 17.965], [4.439, -10.505, 17.876], [0.553, -15.918, 17.954], [3.421, -14.431, 17.87], [6.018, -13.064, 17.949], [8.579, -11.657, 17.939], [2.21, -18.413, 17.919], [4.728, -16.99, 17.92], [7.587, -15.619, 17.933], [0.262, -9.539, 17.913], [6.292, -19.544, 17.942], [-0.93, -13.501, 17.876], [0.815, -7.545, 19.864], [-0.258, -11.508, 19.854], [2.33, -10.032, 19.889], [-1.445, -15.41, 19.885], [1.241, -13.975, 19.851], [3.915, -12.532, 19.884], [6.494, -11.091, 19.867], [0.151, -17.911, 19.89], [2.732, -16.434, 19.839], [5.419, -15.065, 19.856], [8.027, -13.627, 19.88], [4.286, -18.977, 19.874], [6.891, -17.541, 19.851], [-1.94, -17.376, 21.839], [1.786, -12.003, 21.839], [4.414, -10.57, 21.839], [0.687, -15.943, 21.839], [3.315, -14.51, 21.839], [5.942, -13.077, 21.839], [8.57, -11.644, 21.839], [2.216, -18.451, 21.839], [4.843, -17.018, 21.839], [7.471, -15.585, 21.839], [0.258, -9.495, 21.839], [6.372, -19.525, 21.839], [-0.841, -13.436, 21.839], [0.807, -7.525, 23.889], [-0.292, -11.465, 23.889], [2.336, -10.032, 23.889], [-1.391, -15.406, 23.889], [1.237, -13.973, 23.889], [3.864, -12.54, 23.889], [6.492, -11.107, 23.889], [0.138, -17.913, 23.889], [2.765, -16.48, 23.889], [5.393, -15.048, 23.889], [8.02, -13.615, 23.889], [4.294, -18.988, 23.889], [6.921, -17.555, 23.889]]}, "run_times": ["search of a film's placings with PET-MAD (172 atoms): 89 s on 16 vCPUs (AMD EPYC).", "r²SCAN+rVV10 relaxation of a slab, 5 runs (52 to 172 atoms): 55 to 545 s each on 16 vCPUs (AMD EPYC, Intel Xeon).", "r²SCAN+rVV10 levels of a slab (172 atoms): 275 s on 16 vCPUs (Intel Xeon)."]}